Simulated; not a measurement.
{"molecule": "RhCp(PF3)", "what": "How (cyclopentadienyl)(trifluorophosphine)rhodium ionises, takes up an electron and breaks into ions, in the gas", "formula": "C5H5F3PRh", "ligands": {"Cp": "cyclopentadienyl", "PF3": "trifluorophosphine"}, "about": "Each species is calculated as one molecule in vacuum, in its lowest form found. Molecules are chosen to fill series, and some have never been made.", "series": ["The ions of MCp(PF3), in the gas", "The ions of Rh(PF3)X, in the gas", "The ions of RhCpL (L neutral), in the gas", "Ions by the loss of Cp from MCp(PF3), in the gas", "Ions by the loss of X from Rh(PF3)X, in the gas", "Ions by the loss of Cp from RhCpL (L neutral), in the gas", "Ions by the loss of PF3 from MCp(PF3), in the gas", "Ions by the loss of PF3 from Rh(PF3)X, in the gas", "Ions by the loss of L from RhCpL (L neutral), in the gas"], "method": {"program": "PySCF 2.15.1, with density fitting. Our own code converges most of its orbitals, by direct minimisation, moves the atoms, and does some of its sums in a faster order.", "structures": "Relaxed in ωB97X-D3(BJ) and def2-TZVP (def2-SVP on C and H past 12 atoms), with core potentials beyond Kr, and with diffuse s and p functions for an anion. Differences of its forces gave the harmonic vibrations. Hirshfeld's charges and spins rest on spherical, spin-restricted Hartree–Fock atoms in their ground configurations, with fractional fillings.", "search": "A neutral's shapes, conformers and spins were searched with the learned potential OrbMol-v2, and then with DFT. Each ion was relaxed in its likely spins, first in def2-SVP, from the neutral's structure, from forms that the potential proposed and, with up to 8 atoms, from stretched and bent ones. It's the lowest form that any start reached, even if its bonds changed. Other isomers weren't searched for, and may lie lower.", "energies": "Differences of single points on those structures, with all electrons and scalar relativity (X2C), in x2c-TZVPPall with diffuse s, p and d functions (on H, x2c-TZVPall with a diffuse s). Each electronic state is the lowest found in ωB97X-D3(BJ), and the other methods start from it. Open shells are unrestricted, and so is a singlet where that was found to lower it. The main method is ωB97M-V, whose VV10 term is added after convergence, and B2GP-PLYP is a double hybrid. Each species has the spin that is lowest in ωB97M-V, unless all three other functionals put another lower. PBE0, and r²SCAN more so, tend to spread a hole or an extra electron too widely, which makes such ions too stable. An anion counts only if it holds its electron, in ωB97M-V and at its own structure, since the energy of one that doesn't depends on the basis.", "shared_terms": "Every method's value includes the same spin–orbit shift, from two-component X2C with Boettger's screening, in a split-valence basis, with 30% exact and 70% non-collinear Slater exchange, whose spin part is scaled where a transition metal's spin would otherwise change. In tests that scaling itself lowered a state by up to 0.14 eV (2% of an ionisation energy), and which states had it isn't recorded. The shift can also miss much of a degenerate level's lowering, which matters most in small radicals of heavy metals. Adiabatic values and thresholds are for 0 K, with the same unscaled zero-point energies. Vertical ones have none. An affinity is positive where the anion lies below the neutral.", "neutrals_whose_search_was_refined_in_PBE0-D3(BJ)_in_dft": ["RhCp(PF3)", "Cp", "RhCp", "PF3"]}, "checks_against_measurements": ["On 24 measured vertical ionisation energies of transition metals' compounds (d⁰ and d¹⁰ halides and oxides, metallocenes and two carbonyls), ωB97M-V is off by a mean of 0.22 eV (2.3%), which passes the limit of 5% that was set beforehand, as do its trends. It had no case like this one, so this counts as unchecked.", "On 23 measured adiabatic ionisation energies of transition metals' compounds (small oxides, carbonyls, Cp compounds and three monofluorides), ωB97M-V is off by a mean of 0.22 eV (2.9%), which passes the limit of 5% that was set beforehand, as do its trends. It had no case like this one, so this counts as unchecked.", "On 36 measured adiabatic electron affinities of transition metals' compounds (mostly oxides and carbonyls, with only two halides), ωB97M-V is off by a mean of 0.20 eV (9.8%), which passes the limit of 12% that was set beforehand, as do its trends. It had no case like this one, so this counts as unchecked.", "On 14 measured vertical detachment energies (two thirds of them of metal halides' closed-shell anions), ωB97M-V is off by a mean of 0.13 eV (2.7%), but that is too few to judge. It gave no value for 1 more. Its mean signed error is -2.0%, and its largest is 0.22 eV. Its differences between related molecules are 17% off, and 5 of the 5 that are clearly not zero have the right sign. The other methods' mean errors are PBE0-D3(BJ) 11.1% on 14, r²SCAN-D4 15.0% on 14, B2GP-PLYP-D3(BJ) 5.4% on 14, CCSD(T) 1.2% on 14.", "On 16 measured thresholds of dissociative ionisation (of halomethanes, three hydrides and three carbonyls), ωB97M-V is off by a mean of 0.25 eV (2.1%), which passes the limit of 3% that was set beforehand, as do its trends. It had no case like this one, so this counts as unchecked.", "Vertical affinities and the other thresholds have no check of their own."], "check_of_the_search": "120 of these molecules, of up to 25 atoms, were drawn at random and calculated again from other starts, with twice the search. Of 63 main-group ones, 59 kept their ionisation energies and adiabatic affinity within 0.05 eV (about 0.5% of an ionisation energy), and in 1 a value changed by over 0.2 eV or only one search found the ion. Of 57 with a transition metal, 54 kept their ionisation energies and adiabatic affinity within 0.05 eV (about 0.5% of an ionisation energy), and in none a value changed by over 0.2 eV or only one search found the ion.", "check_in_a_second_code": "Psi4 1.11 repeated ωB97M-V's single points for 56 small molecules drawn at random, from its own first guess and with no search for the electronic state. Of 99 adiabatic ionisation energies and affinities, 88 agree within 0.02 eV (about 0.2% of an ionisation energy, or 1% of an affinity), and 9 differ by over 0.1 eV. In 8 of those Psi4's total energies are the higher, as they would be if it stopped in a higher state. The median difference is 0.3 meV. ", "doubts": ["Some of these results are doubtful; see the notes after them."], "ionisation": {"vertical_ionisation_energy": {"eV": {"ωB97M-V": 7.13, "PBE0-D3(BJ)": 7.03, "r²SCAN-D4": 6.96, "B2GP-PLYP-D3(BJ)": 7.18}, "agreement": "They agree on its sign, and span 0.22 eV (3% of ωB97M-V's).", "of_which_eV": {"spin–orbit": 0.0}}, "adiabatic_ionisation_energy": {"eV": {"ωB97M-V": 6.79, "PBE0-D3(BJ)": 6.72, "r²SCAN-D4": 6.72, "B2GP-PLYP-D3(BJ)": 6.9}, "agreement": "They agree on its sign, and span 0.18 eV (3% of ωB97M-V's).", "of_which_eV": {"zero-point": 0.04, "spin–orbit": 0.0}}, "the_ion's_relaxation_from_the_neutral's_structure_in_ωB97M-V_eV": -0.38, "the_orbital_that_is_emptied_in_ωB97M-V": {"percent_on": {"Rh 4d": 51, "C 2p": 38, "P 3p": 6}, "rms_radius_Å": 1.8, "without_that_electron_it_is_a": "doublet"}}, "attachment": {"vertical_electron_affinity": {"eV": {"ωB97M-V": 1.21, "PBE0-D3(BJ)": 1.26, "r²SCAN-D4": 1.35, "B2GP-PLYP-D3(BJ)": 1.41}, "agreement": "They agree on its sign, and span 0.20 eV (17% of ωB97M-V's).", "of_which_eV": {"spin–orbit": -0.01}}, "adiabatic_electron_affinity": {"eV": {"ωB97M-V": 1.76, "PBE0-D3(BJ)": 1.77, "r²SCAN-D4": 1.87, "B2GP-PLYP-D3(BJ)": 1.82}, "agreement": "They agree on its sign, and span 0.11 eV (6% of ωB97M-V's).", "of_which_eV": {"zero-point": 0.06, "spin–orbit": 0.0}}, "anion's_vertical_detachment_energy": {"eV": {"ωB97M-V": 2.27, "PBE0-D3(BJ)": 2.17, "r²SCAN-D4": 2.15, "B2GP-PLYP-D3(BJ)": 2.54}, "agreement": "They agree on its sign, and span 0.39 eV (17% of ωB97M-V's).", "of_which_eV": {"spin–orbit": -0.01}}, "the_ion's_relaxation_from_the_neutral's_structure_in_ωB97M-V_eV": -0.48, "the_extra_electron's_orbital_in_the_relaxed_anion_in_ωB97M-V": {"percent_on": {"Rh 4d": 64, "C 2p": 24, "P 3p": 7}, "rms_radius_Å": 1.7, "without_that_electron_it_is_a": "triplet"}}, "breaking": {"a_threshold_is": "The least energy that an electron has to bring, for two parts at rest in their lowest forms. An ion can appear later than that, since no barrier or rate of breaking is calculated, and attachment happens only at the molecule's resonances, which aren't calculated either. A negative threshold means that the step gives out energy. To break a bond into neutrals or an ion pair, an electron usually has to excite the molecule first, which can take several eV more than the energy given. Only the breaks that are listed were calculated, and another, such as one within a ligand or the loss of H2 or HX, may need less.", "breaks": [{"parts": [{"species": "Rh(PF3)", "name": "(trifluorophosphine)rhodium", "spins": {"Rh(PF3)": "doublet", "Rh(PF3)⁺": "triplet", "Rh(PF3)⁻": "singlet"}, "in_ωB97M-V_eV": {"adiabatic ionisation energy": 7.76, "adiabatic electron affinity": 1.11}}, {"species": "Cp", "name": "cyclopentadienyl radical", "spins": {"Cp": "doublet", "Cp⁺": "triplet", "Cp⁻": "singlet"}, "in_ωB97M-V_eV": {"adiabatic ionisation energy": 8.32, "adiabatic electron affinity": 1.78}}], "thresholds": [{"bond dissociation energy at 0 K": "RhCp(PF3) → Rh(PF3) + Cp", "eV": {"ωB97M-V": 2.78, "PBE0-D3(BJ)": 2.84, "r²SCAN-D4": 2.96, "B2GP-PLYP-D3(BJ)": 3.14}, "agreement": "They agree on its sign, and span 0.36 eV (13% of ωB97M-V's).", "of_which_eV": {"zero-point": -0.16, "spin–orbit": -0.06}}, {"dissociative ionisation": "e⁻ + RhCp(PF3) → Rh(PF3)⁺ + Cp + 2 e⁻", "eV": {"ωB97M-V": 10.54, "PBE0-D3(BJ)": 10.56, "r²SCAN-D4": 10.73, "B2GP-PLYP-D3(BJ)": 11.08}, "agreement": "They agree on its sign, and span 0.54 eV (5% of ωB97M-V's).", "of_which_eV": {"zero-point": -0.14, "spin–orbit": -0.05}, "dissociation_energy_of_RhCp(PF3)⁺_into_these_in_ωB97M-V_eV": 3.75}, {"dissociative ionisation": "e⁻ + RhCp(PF3) → Rh(PF3) + Cp⁺ + 2 e⁻", "eV": {"ωB97M-V": 11.1, "PBE0-D3(BJ)": 11.08, "r²SCAN-D4": 11.16, "B2GP-PLYP-D3(BJ)": 11.33}, "agreement": "They agree on its sign, and span 0.25 eV (2% of ωB97M-V's).", "of_which_eV": {"zero-point": -0.08, "spin–orbit": -0.06}, "dissociation_energy_of_RhCp(PF3)⁺_into_these_in_ωB97M-V_eV": 4.31}, {"dissociative attachment": "e⁻ + RhCp(PF3) → Rh(PF3)⁻ + Cp", "eV": {"ωB97M-V": 1.67, "PBE0-D3(BJ)": 1.56, "r²SCAN-D4": 1.47, "B2GP-PLYP-D3(BJ)": 1.45}, "agreement": "They agree on its sign, and span 0.22 eV (13% of ωB97M-V's).", "of_which_eV": {"zero-point": -0.18, "spin–orbit": 0.02}, "dissociation_energy_of_RhCp(PF3)⁻_into_these_in_ωB97M-V_eV": 3.42}, {"dissociative attachment": "e⁻ + RhCp(PF3) → Rh(PF3) + Cp⁻", "eV": {"ωB97M-V": 1.0, "PBE0-D3(BJ)": 1.11, "r²SCAN-D4": 1.27, "B2GP-PLYP-D3(BJ)": 1.31}, "agreement": "They agree on its sign, and span 0.31 eV (31% of ωB97M-V's).", "of_which_eV": {"zero-point": -0.15, "spin–orbit": -0.06}, "dissociation_energy_of_RhCp(PF3)⁻_into_these_in_ωB97M-V_eV": 2.76}, {"ion pair": "e⁻ + RhCp(PF3) → Rh(PF3)⁺ + Cp⁻ + e⁻", "eV": {"ωB97M-V": 8.76, "PBE0-D3(BJ)": 8.82, "r²SCAN-D4": 9.04, "B2GP-PLYP-D3(BJ)": 9.25}, "agreement": "They agree on its sign, and span 0.49 eV (6% of ωB97M-V's).", "of_which_eV": {"zero-point": -0.14, "spin–orbit": -0.05}}]}, {"parts": [{"species": "RhCp", "name": "(cyclopentadienyl)rhodium", "spins": {"RhCp": "triplet", "RhCp⁺": "doublet", "RhCp⁻": "quartet"}, "in_ωB97M-V_eV": {"adiabatic ionisation energy": 6.57, "adiabatic electron affinity": 0.5}}, {"species": "PF3", "name": "phosphorus trifluoride", "spins": {"PF3": "singlet", "PF3⁺": "doublet", "PF3⁻": "doublet"}, "in_ωB97M-V_eV": {"adiabatic ionisation energy": 11.4, "adiabatic electron affinity": -0.36}}], "thresholds": [{"bond dissociation energy at 0 K": "RhCp(PF3) → RhCp + PF3", "eV": {"ωB97M-V": 1.75, "PBE0-D3(BJ)": 1.93, "r²SCAN-D4": 2.17, "B2GP-PLYP-D3(BJ)": 2.29}, "agreement": "They agree on its sign, and span 0.54 eV (31% of ωB97M-V's).", "of_which_eV": {"zero-point": -0.07, "spin–orbit": 0.0}}, {"dissociative ionisation": "e⁻ + RhCp(PF3) → RhCp⁺ + PF3 + 2 e⁻", "eV": {"ωB97M-V": 8.32, "PBE0-D3(BJ)": 8.47, "r²SCAN-D4": 8.65, "B2GP-PLYP-D3(BJ)": 8.72}, "agreement": "They agree on its sign, and span 0.40 eV (5% of ωB97M-V's).", "of_which_eV": {"zero-point": -0.07, "spin–orbit": -0.01}, "dissociation_energy_of_RhCp(PF3)⁺_into_these_in_ωB97M-V_eV": 1.53}, {"dissociative ionisation": "e⁻ + RhCp(PF3) → RhCp + PF3⁺ + 2 e⁻", "eV": {"ωB97M-V": 13.15, "PBE0-D3(BJ)": 13.11, "r²SCAN-D4": 13.19, "B2GP-PLYP-D3(BJ)": 13.55}, "agreement": "They agree on its sign, and span 0.44 eV (3% of ωB97M-V's).", "of_which_eV": {"zero-point": -0.04, "spin–orbit": 0.0}, "dissociation_energy_of_RhCp(PF3)⁺_into_these_in_ωB97M-V_eV": 6.36}, {"dissociative attachment": "e⁻ + RhCp(PF3) → RhCp⁻ + PF3", "eV": {"ωB97M-V": 1.25, "PBE0-D3(BJ)": 1.3, "r²SCAN-D4": 1.39, "B2GP-PLYP-D3(BJ)": 1.67}, "agreement": "They agree on its sign, and span 0.42 eV (34% of ωB97M-V's).", "of_which_eV": {"zero-point": -0.09, "spin–orbit": -0.01}, "dissociation_energy_of_RhCp(PF3)⁻_into_these_in_ωB97M-V_eV": 3.0}, {"dissociative attachment": "e⁻ + RhCp(PF3) → RhCp + PF3⁻", "eV": {"ωB97M-V": 2.12, "PBE0-D3(BJ)": 2.13, "r²SCAN-D4": 2.34, "B2GP-PLYP-D3(BJ)": 2.64}, "agreement": "They agree on its sign, and span 0.52 eV (25% of ωB97M-V's).", "of_which_eV": {"zero-point": -0.15, "spin–orbit": 0.0}, "dissociation_energy_of_RhCp(PF3)⁻_into_these_in_ωB97M-V_eV": 3.87}, {"ion pair": "e⁻ + RhCp(PF3) → RhCp⁺ + PF3⁻ + e⁻", "eV": {"ωB97M-V": 8.68, "PBE0-D3(BJ)": 8.67, "r²SCAN-D4": 8.82, "B2GP-PLYP-D3(BJ)": 9.06}, "agreement": "They agree on its sign, and span 0.39 eV (4% of ωB97M-V's).", "of_which_eV": {"zero-point": -0.15, "spin–orbit": -0.01}}]}], "notes": ["In ωB97M-V the lowest dissociative ionisation here is e⁻ + RhCp(PF3) → RhCp⁺ + PF3 + 2 e⁻, at 8.32 eV. It's the lowest in the other methods too.", "In ωB97M-V the lowest dissociative attachment here is e⁻ + RhCp(PF3) → Rh(PF3) + Cp⁻, at 1.00 eV. It's the lowest in the other methods too."]}, "structures": [{"species": "RhCp(PF3)", "spin": "singlet", "spins_relaxed": ["singlet", "triplet"], "electronic_energies_of_other_low_spins_over_this_one_eV": {"triplet": {"ωB97M-V": 0.06, "PBE0-D3(BJ)": -0.02, "r²SCAN-D4": -0.07, "B2GP-PLYP-D3(BJ)": 0.24}}, "in_ωB97X-D3(BJ)": {"parts": [{"part": "Rh", "count": 1, "Hirshfeld_charge_e": 0.17}, {"part": "Cp", "count": 1, "distances_Å": {"Rh–C": [2.103, 2.27, 2.271, 2.312, 2.312]}, "Hirshfeld_charge_e": -0.07}, {"part": "PF3", "count": 1, "distances_Å": {"Rh–P": 2.111}, "Hirshfeld_charge_e": -0.09}], "angles_degrees": {"Cp–Rh–P": [135]}, "zero_point_energy_eV": 2.575, "atoms_Å": "Rh 0.000 0.000 0.000; C -1.180 -1.011 1.654; C -1.608 -1.322 0.301; C -0.602 -2.165 -0.323; C 0.492 -2.190 0.552; C 0.135 -1.480 1.771; H -1.757 -0.474 2.405; H -2.606 -1.138 -0.099; H -0.674 -2.638 -1.301; H 1.447 -2.684 0.372; H 0.783 -1.364 2.640; F -0.100 2.718 -1.635; P -0.955 1.495 -1.144; F -2.174 2.302 -0.565; F -1.645 1.143 -2.512"}}, {"species": "RhCp(PF3)⁺", "spin": "doublet", "⟨S²⟩_in_ωB97M-V": 0.76, "spins_relaxed": ["doublet", "quartet"], "starts_relaxed": {"by the learned potential": 28, "by DFT": 4}, "in_ωB97X-D3(BJ)": {"parts": [{"part": "Rh", "count": 1, "Hirshfeld_charge_e": 0.41, "Hirshfeld_spin": 0.67}, {"part": "Cp", "count": 1, "distances_Å": {"Rh–C": [2.142, 2.142, 2.225, 2.255, 2.255]}, "Hirshfeld_charge_e": 0.37, "Hirshfeld_spin": 0.28}, {"part": "PF3", "count": 1, "distances_Å": {"Rh–P": 2.234}, "Hirshfeld_charge_e": 0.21, "Hirshfeld_spin": 0.05}], "angles_degrees": {"Cp–Rh–P": [127]}, "zero_point_energy_eV": 2.614, "atoms_Å": "Rh 0.000 0.000 0.000; C -1.552 0.140 1.588; C -0.789 -1.046 1.836; C -0.860 -1.845 0.667; C -1.766 -1.181 -0.277; C -2.231 0.011 0.334; H -1.653 0.980 2.277; H -0.191 -1.255 2.724; H -0.391 -2.818 0.518; H -2.082 -1.580 -1.241; H -2.911 0.739 -0.109; F 1.200 -0.041 -3.037; P 1.195 -0.813 -1.703; F 0.737 -2.210 -2.175; F 2.703 -1.052 -1.497"}}, {"species": "RhCp(PF3)⁻", "spin": "doublet", "⟨S²⟩_in_ωB97M-V": 0.75, "spins_relaxed": ["doublet", "quartet"], "starts_relaxed": {"by the learned potential": 24, "by DFT": 3}, "in_ωB97X-D3(BJ)": {"parts": [{"part": "Rh", "count": 1, "Hirshfeld_charge_e": 0.0, "Hirshfeld_spin": 0.77}, {"part": "Cp", "count": 1, "distances_Å": {"Rh–C": [2.335, 2.346, 2.349, 2.363, 2.365]}, "Hirshfeld_charge_e": -0.56, "Hirshfeld_spin": 0.14}, {"part": "PF3", "count": 1, "distances_Å": {"Rh–P": 2.059}, "Hirshfeld_charge_e": -0.44, "Hirshfeld_spin": 0.09}], "angles_degrees": {"Cp–Rh–P": [151]}, "zero_point_energy_eV": 2.518, "atoms_Å": "Rh 0.000 0.000 0.000; C -0.975 -1.188 1.798; C -1.505 -1.692 0.569; C -0.443 -2.316 -0.158; C 0.751 -2.146 0.590; C 0.421 -1.443 1.801; H -1.539 -0.678 2.579; H -2.551 -1.653 0.262; H -0.532 -2.813 -1.124; H 1.741 -2.511 0.312; H 1.118 -1.184 2.600; F 0.340 2.821 -1.538; P -0.630 1.597 -1.136; F -1.848 2.569 -0.703; F -1.226 1.445 -2.632"}}], "notes_on_the_results": {"doubts": ["The methods disagree on the spin of RhCp(PF3): the triplet is lower in PBE0-D3(BJ) and r²SCAN-D4, by up to 0.07 eV. The relaxed RhCp(PF3) is taken as the singlet in every method."]}, "run_times": ["ωB97X-D3(BJ) relaxations of a neutral species, with its vibrations, and its single points in four functionals and with spin–orbit coupling, and its ions at that structure, its Hartree–Fock orbitals and its dipole in small fields, in PySCF, 2 runs (11 to 15 atoms): 1,481 to 3,623 s each on 8 vCPUs (AMD EPYC).", "search over the ions' shapes, conformers and spins, with the learned potential OrbMol-v2, 5 runs (4 to 15 atoms): 16 to 77 s each on 4 vCPUs (AMD EPYC, Intel Xeon).", "ωB97X-D3(BJ) relaxations of a cation, with its vibrations, and its single points in four functionals and with spin–orbit coupling, in PySCF, 2 runs (11 to 15 atoms): 581 to 2,280 s each on 8 vCPUs (AMD EPYC).", "ωB97X-D3(BJ) relaxations of an anion, with its vibrations, and its single points in four functionals and with spin–orbit coupling, in PySCF, 2 runs (11 to 15 atoms): 1,202 to 3,343 s each on 8 vCPUs (AMD EPYC).", "search over shapes, conformers and spins, with the learned potential OrbMol-v2 (5 atoms): 26 s on 4 vCPUs (AMD EPYC).", "ωB97X-D3(BJ) relaxations of a neutral species, with its vibrations, and its single points in four functionals and with spin–orbit coupling, and its ions at that structure, its Hartree–Fock orbitals and its dipole in small fields, in PySCF, 3 runs (4 to 10 atoms): 63 to 1,440 s each on 4 vCPUs (AMD EPYC).", "ωB97X-D3(BJ) relaxations of a cation, with its vibrations, and its single points in four functionals and with spin–orbit coupling, in PySCF, 3 runs (4 to 10 atoms): 135 to 537 s each on 4 vCPUs (AMD EPYC).", "ωB97X-D3(BJ) relaxations of an anion, with its vibrations, and its single points in four functionals and with spin–orbit coupling, in PySCF, 3 runs (4 to 10 atoms): 226 to 955 s each on 4 vCPUs (AMD EPYC).", "a repeat of a neutral's Hartree–Fock orbitals, in PySCF (15 atoms): 53 s on 16 vCPUs (AMD EPYC)."]}